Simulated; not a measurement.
{"formula": "BaCu2Se2", "space_group": "Pnma", "property": "point defect", "of": {"defect": "interstitial Ba"}, "method": {"name": "HSE06 supercell at one k-point, with the atoms held where r²SCAN left them after a search in PBEsol, and corrected for its size", "program": "VASP 6.6.1, with our DFT code for the band gap and the permittivities, and pydefect 0.10.1 for the correction"}, "notes": ["Charges from +2 to 0 were calculated, in a supercell of 60 atoms whose images lie 9.6 Å apart. There, at one mean-value k-point, away from Γ, VASP relaxed seven defect structures with PBEsol, and then, with r²SCAN, the best at each charge that the defect held. A relaxation stops, often at its first step in the second functional, once it is predicted to gain under 4 meV more in the first or 8 meV in the second, and that gain is counted. One that runs out of steps may have up to 50 meV left. The size correction (after Kumagai and Oba) uses a static permittivity of 15.8 to 17.5 by axis.", "The remaining notes are on the crystal's structure and ground state.", "r²SCAN puts Cu's and Ag's filled d levels too high, so such a compound's gap is typically 0.6 to 1.1 eV too narrow, and can close."], "caution": "Some of these results are doubtful; see the notes after them.", "values": {"host_band_gap_eV": 1.69, "stable_charges": [2, 1, 0], "further_charges_may_be_stable": true, "transition_levels": [{"charges": "+2/+1", "above_valence_band_eV": null, "below_conduction_band_eV": null}, {"charges": "+1/0", "above_valence_band_eV": null, "below_conduction_band_eV": null}]}, "structure": {"cell": {"a": 9.576, "b": 4.198, "c": 10.783}, "sites": [["Ba", "4c", 0.2414, 0.25, 0.1772], ["Cu", "4c", 0.0555, 0.25, 0.8885], ["Cu", "4c", 0.0783, 0.25, 0.4572], ["Se", "4c", 0.341, 0.25, 0.4608], ["Se", "4c", 0.4788, 0.25, 0.8309]], "relaxed_in": "r²SCAN", "starting_structure": "a measured one from the Crystallography Open Database"}, "ground_state": {"method": "r²SCAN", "program": "our DFT code", "energy_above_hull_meV_per_atom": 1, "magnetic_order": "none"}, "notes_on_the_results": {"notes": ["VASP then ran HSE06 on three of the defect's structures and on the perfect cell, with the atoms held. Those are the states that were stable in r²SCAN or might become so, and the hybrid hasn't tested any other charge. The valence-band top is the perfect cell's highest level, moved by r²SCAN's step from its k-point to the true top, and the gap of 1.7 eV is HSE06's by our DFT code.", "A carrier is widely spread in the hybrid. In so small a cell its exchange with itself and the size correction then make its level too deep, so that isn't settled.", "As the Fermi level rises through the gap, the defect's charge goes from +2 to +1, then 0. (+2/+1) isn't settled, and came out 1.49 eV above the valence-band top and 0.19 eV below the conduction-band bottom. (+1/0) isn't settled, and came out 1.52 eV above the valence-band top and 0.17 eV below the conduction-band bottom. No negative state was found to be stable in the gap.", "Counting from the valence-band top, the study from r²SCAN's energies, in the same gap, has (+2/0) at 1.46 eV.", "At a charge of +2, it has 5 Se at 2.86 to 3.44 Å, 1 Cu at 3.37 Å and 1 Ba at 3.47 Å, and 2 Cu atoms have moved 2.4 to 2.5 Å away from it. At a charge of +1, with one unpaired electron and 49% of the atoms' spin on three Cu, one Se and one Ba, it has 4 Se at 2.87 to 3.37 Å, 2 Cu at 3.33 to 3.49 Å and 1 Ba at 3.46 Å, and 2 Cu atoms have moved 2.3 to 2.5 Å away from it. At a charge of 0, it has 4 Se at 2.93 to 3.08 Å, 3 Cu at 2.95 to 3.25 Å and 1 Ba at 3.49 Å, and one Cu atom has moved 2.8 Å away from it.", "At a charge of +1 a carrier has a wide orbital, which in so small a cell gains up to 0.10 eV too much by exchange with itself, so it may be bound that much less.", "At a charge of +2 at least one starting structure didn't settle, or rearranged the whole cell, and is left out. No run was made at a negative charge, since the search stops where PBEsol shows no level of the defect's own for more electrons, so such a state isn't ruled out.", "Only its likeliest places were calculated, so a lower one may have been missed. At a charge of 0 it has pushed one Cu so far that it may have taken that atom's site, and left that atom as the interstitial. The two may then cost less apart. Only the nearest neighbours are listed, so longer bonds may be left out.", "The remaining notes are on the crystal's structure and ground state.", "An estimate puts this formula's other structure higher. It rests on a stored DFT result in our DFT code's r²SCAN+D3, shifted by a fit to the scale of our DFT code's r²SCAN. Only the shift depends on a structure that a learned potential relaxed."], "on_the_method": {"known_error": "This sort of defect wasn't checked systematically, but donors' levels deeper than 0.1 eV were 0.3 eV from measured ones on average, and anion vacancies' 0.5 eV."}}, "run_times": {"this_property": ["Our DFT code, r²SCAN single point (20 atoms, 24 k-points): 17 s on 4 vCPUs (AMD EPYC).", "Our DFT code, HSE06 single point (20 atoms, 63 k-points): 2.5 min on 32 vCPUs (AMD EPYC).", "Our DFT code, r²SCAN single point with band energies (20 atoms, 63 k-points, bands at 4 k-points): 33 s on 4 vCPUs (AMD EPYC).", "Our DFT code, r²SCAN DFPT Γ-point phonons, permittivity and Born charges with their ground state (20 atoms, 60 k-points, 220-point k-mesh for the density and further k-points of its own for the field's response): 11 min on 16 vCPUs (AMD EPYC).", "pydefect, finite-size charge corrections, 10 runs: 2 to 3 s each on 4 vCPUs (Intel Xeon), summing to 22 s.", "Its runs, timed or not, include those on the perfect crystal, and the semilocal search for the defect's structures."]}}